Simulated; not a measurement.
{"formula": "TiRhGa5", "space_group": "P4/mmm", "property": "plasma frequency and Fermi velocity", "method": {"name": "r²SCAN", "program": "The DFT code and BoltzTraP2 26.3.1", "known_error": "In our tests on 28 metals, its plasma frequencies missed the measured ones by 13% in the median and were mostly too high, most of all in the magnets Fe and FeSn, at 1.7 and 2.6 times the measured."}, "notes": ["BoltzTraP2 interpolated the bands from 432 irreducible k-points. The sums over the Fermi surface are at 300 K, without spin–orbit coupling. The plasma frequency is Drude's, unscreened. All electrons are taken to have one mean free path λ, which isn't calculated. Correlations that make electrons heavier are left out."], "values": {"plasma_frequency_eV": 5.25, "rms_fermi_velocity_1e5_m_per_s": 7.06, "resistivity_times_mean_free_path_1e-16_ohm_m2": 13.0, "lowest_plasma_frequency_eV": 4.04, "highest_plasma_frequency_eV": 5.76, "resistivity_times_mean_free_path_along_best_axis_1e-16_ohm_m2": 10.9, "resistivity_times_mean_free_path_along_worst_axis_1e-16_ohm_m2": 21.2}, "structure": {"cell": {"a": 4.132, "c": 6.538}, "sites": [["Ti", "1a", 0, 0, 0], ["Rh", "1b", 0, 0, 0.5], ["Ga", "1c", 0.5, 0.5, 0], ["Ga", "4i", 0, 0.5, 0.286]], "relaxed_in": "r²SCAN", "starting_structure": "a calculated one from the Alexandria database"}, "ground_state": {"method": "r²SCAN", "program": "dft", "energy_above_hull_meV_per_atom": 19, "magnetic_order": "none"}, "notes_on_the_results": {"notes": ["The plasma frequency is 5.76 eV in the ab plane and 4.04 along c, with a root mean square of 5.25. On their own k-mesh, these sums have 0.34 states per eV and atom at the Fermi level.", "The resistivity times λ is 10.9 × 10⁻¹⁶ Ω m² in the ab plane and 21.2 along c, with a harmonic mean of 13.0."]}, "run_times": {"this_property": ["r²SCAN single point with band energies, 2 runs (7 atoms, 384 k-points): 11 s (bands at 75 k-points) and 13 s (bands at 168 k-points) on 4 vCPUs (AMD EPYC).", "r²SCAN single point with band energies, 3 runs (7 atoms, 384 k-points): from 6 s (bands at 432 k-points) to 10 s (bands at 320 k-points) on 16 vCPUs (AMD EPYC), summing to 23 s.", "BoltzTraP2, band interpolation and Boltzmann transport, 3 runs (7 atoms, 5 bands): from 7 s (75 irreducible k-points) to 8 s (432 irreducible k-points) on 4 vCPUs (AMD EPYC), summing to 22 s.", "Together these used 9.2 vCPU-minutes."]}}